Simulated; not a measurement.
{"formula": "RbLaSe2", "space_group": "R-3m", "property": "orbital make-up of the electronic states", "method": {"name": "r²SCAN+rVV10, with Löwdin's projections of the states", "program": "our DFT code", "known_error": "In our tests on 61 crystals, our DFT code and VASP agreed within 0.05 eV on a centre and 1 point on a share nine times in ten, but another choice of orbitals often changes a share by 10 to 60% of itself, and typically moves a centre by 0.1 eV, or by 0.3 for an early metal's d and 0.7 for a metal's p."}, "notes": ["Our DFT code projects the states on free atoms' orbitals, made orthogonal by Löwdin's method, and our own script averages over energy, so counts and shares are approximate.", "A shell's centre is the mean energy of the middle 80% of its filled states, over all its element's atoms, and its marks are the means around their 10% and 90% points. Its count includes its share of the bonds, so a formally empty shell has one too.", "Energies are from the valence-band top, and states are counted down to −12 eV, or −17 for Rb 4p, La 5d and Se 4p. A shell may have gaps between its marks, so its centre is a mean and needn't be a level. Weight in a distant band can pull a mark far out, and the centre too.", "The shares of the highest filled and the lowest empty state are means over any states that are degenerate with them. Those within 0.3 eV can differ, since a flatter band nearby can outweigh that state.", "The rest of the states lies in shells that aren't named, such as most elements' outer s, or in no orbital, as between the atoms. Most metals' empty p shells aren't projected on, so their neighbours' counts and shares take in part of that weight.", "The d shell of La is wide enough to take in part of the neighbours' states, so its weight in the filled states can be too high.", "The f shell of La is empty in the free atom, so its count is mixed in from other states, and its weight in the filled states depends much on the projection.", "r²SCAN puts the empty f levels of La too low, so their share of the lowest empty states can be too high.", "These states are calculated without spin–orbit coupling, which would split Rb 4p and Se 4p.", "The remaining notes are on the crystal's structure and ground state.", "The gap in r²SCAN+rVV10 is typically 20 to 30% too narrow, by our tests."], "structure": {"cell": {"a": 4.44, "c": 23.639}, "sites": [["Rb", "3a", 0, 0, 0], ["La", "3b", 0, 0, 0.5], ["Se", "6c", 0, 0, 0.235]], "relaxed_in": "r²SCAN+rVV10", "starting_structure": "a measured one from the Crystallography Open Database"}, "values": {"filled_shells": {"Rb 4p": {"electrons_per_atom": 6.0, "centre_eV": -10.04, "lower_mark_eV": -10.4, "upper_mark_eV": -9.9}, "La 5d": {"electrons_per_atom": 1.7, "centre_eV": null, "lower_mark_eV": null, "upper_mark_eV": -0.8}, "La 4f": {"electrons_per_atom": 0.2, "centre_eV": -0.56, "lower_mark_eV": -3.0, "upper_mark_eV": -0.2}, "Se 4p": {"electrons_per_atom": 4.9, "centre_eV": -1.01, "lower_mark_eV": -1.9, "upper_mark_eV": -0.3}}, "shares_within_0.3_eV_of_the_valence_band_top_percent": {"Se 4p": 90, "La 4f": 5, "La 5d": 2, "the rest": 3}, "shares_within_0.3_eV_of_the_conduction_band_bottom_percent": {"La 5d": 71, "Se 4p": 7, "La 4f": 4, "the rest": 17}, "shares_of_the_highest_filled_state_percent": {"Se 4p": 90, "La 4f": 8, "the rest": 2}, "shares_of_the_lowest_empty_state_percent": {"La 5d": 75, "Se 4p": 6, "the rest": 19}}, "ground_state": {"method": "r²SCAN+rVV10", "program": "our DFT code", "energy_above_hull_meV_per_atom": 0, "magnetic_order": "none"}, "notes_on_the_results": {"notes": ["Part of La 5d lies far down, among the s bands, which pull its lower mark down to −10.2 eV, and can pull its centre too, which comes out at −2.12 eV, so neither is given as a value.", "The highest energy at which Rb 4p holds most of the states is −9.68 eV, and the next band begins 7.35 eV above that."]}, "run_times": {"this_property": ["Our DFT code, r²SCAN+rVV10 single point with density of states (4 atoms, 7×7×7 k-mesh, 15×15×15 k-mesh for the density of states): 11 s on 16 vCPUs (AMD EPYC)."]}}